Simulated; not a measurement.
{"formula": "RuTe8Cl2", "space_group": "C2/c", "property": "band gap", "method": {"name": "HSE06, without phonons or spin–orbit coupling, but for the values that name the coupling", "program": "dft", "known_error": "In our tests on 13 compounds of Ru, Rh or Os without moments, to which it gave under 2.3 eV, HSE06's gap was always wider than the measured one, by 0.35 eV on average."}, "notes": ["HSE06's band edges were sought on its k-mesh, at points where the ground state's bands lie at or near their edges, and where its own levels pointed to a narrower gap. So a place that symmetry doesn't fix is usually taken from those bands, and is only rough.", "The change that spin–orbit coupling makes to the gap is from HSE06 made self-consistent with it.", "Coordinates of k are in the reciprocal axes of the conventional cell."], "caution": "The crystal's structure or ground state is in some doubt; see the notes after the results.", "structure": {"cell": {"a": 9.225, "b": 14.506, "c": 10.558, "beta": 113.27}, "sites": [["Ru", "4a", 0, 0, 0], ["Te", "8f", 0.0616, 0.1539, 0.1469], ["Te", "8f", 0.1323, 0.1125, 0.7116], ["Te", "8f", 0.1499, 0.3583, 0.6331], ["Te", "8f", 0.228, 0.4812, 0.0292], ["Cl", "4c", 0.25, 0.25, 0], ["Cl", "4e", 0, 0.4087, 0.25]], "relaxed_in": "r²SCAN+rVV10", "starting_structure": "a calculated one from the Materials Project"}, "values": {"band_gap_eV": 0.71, "gap_type": "indirect, but nearly direct", "valence_top_at": "near k = (0.54, 0, 0.04)", "conduction_bottom_at": "near k = (0.52, 0, −0.06)", "least_direct_gap_eV": 0.73, "least_direct_gap_at": "near k = (0.53, 0.03, −0.02)", "band_gap_with_spin_orbit_eV": 0.7, "least_direct_gap_with_spin_orbit_eV": 0.72}, "ground_state": {"method": "r²SCAN+rVV10", "program": "dft", "energy_above_hull_meV_per_atom": 14, "band_gap_eV": 0.31, "band_gap_with_spin_orbit_eV": 0.31, "magnetic_order": "none"}, "notes_on_the_results": {"notes": ["At their nearest, the two edges' k-points lie 0.07 Å⁻¹ apart.", "The coupling changes the ground state's gap by at most a third, and on average narrows its direct gaps by under a third of the least one, so the bands are taken not to be inverted by it.", "The remaining notes are on the crystal's structure and ground state.", "The ground state's band edges weren't searched for again with spin–orbit coupling, so its gap with that may be too wide."]}, "run_times": {"this_property": ["HSE06 single point with band energies, 2 runs (22 atoms): 45 s (24 k-points, bands at 5 k-points) and 46 s (18 k-points, bands at 7 k-points) on 32 vCPUs (AMD EPYC).", "HSE06 single point with band energies (22 atoms, 9 k-points, bands at 7 k-points): 42 s on 16 vCPUs (AMD EPYC).", "HSE06 single point, 2 runs (22 atoms): 32 s (18 k-points) and 35 s (24 k-points) on 32 vCPUs (AMD EPYC).", "HSE06 single point (22 atoms, 9 k-points): 20 s on 16 vCPUs (AMD EPYC).", "HSE06+SOC single point with band energies (22 atoms, 18 k-points, bands at 3 k-points): 5.6 min on 32 vCPUs (AMD EPYC).", "Together these used 4.7 vCPU-hours."]}}